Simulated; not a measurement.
{"formula": "K2ThSnS4", "space_group": "P2/m", "property": "relaxed structure and formation energy", "method": {"name": "r²SCAN+rVV10", "program": "our DFT code"}, "notes": ["A learned potential took the relaxation's first steps, and DFT finished it. No distortion of lower symmetry was looked for, except any that an order of spins or orbitals brings, so the crystal may be unstable against one.", "The values with spin–orbit coupling rest on a further run, with no atom moved. All the others leave it out. In our tests on ThN and ThTe, the coupling raised the formation energy by 0.01 eV per atom in our DFT code, but by 0.06 and 0.03 in VASP.", "The hull is built from a list of measured and predicted phases of these elements, in the same method. Most of those were relaxed by a learned potential and then loosely by DFT, which in a few left the potential's cell as it was.", "In our tests the cohesive energies of Th to Cm missed by up to 1 eV per atom.", "A label such as K1 counts that element's sites, in the structure's order.", "The formation energy is relative to bcc K, fcc Th, grey Sn and orthorhombic S₈.", "Our list of phases has no other structure of this formula, so none was compared.", "Thorium has no stable isotope, so this crystal is radioactive.", "The gap in r²SCAN+rVV10 is typically 20 to 30% too narrow, by our tests."], "structure": {"cell": {"a": 7.33, "b": 4.197, "c": 7.562, "beta": 108.18}, "sites": [["K", "1a", 0, 0, 0], ["K", "1e", 0.5, 0.5, 0], ["Th", "1f", 0, 0.5, 0.5], ["Sn", "1g", 0.5, 0, 0.5], ["S", "2m", 0.2259, 0, 0.7088], ["S", "2n", 0.2474, 0.5, 0.2906]], "relaxed_in": "r²SCAN+rVV10", "before_relaxation": {"source": "a calculated one from the Alexandria database", "space_group": "P2/m", "cell": {"a": 7.387, "b": 4.234, "c": 7.681, "beta": 108.07}, "sites": [["K", "1a", 0, 0, 0], ["K", "1e", 0.5, 0.5, 0], ["Th", "1f", 0, 0.5, 0.5], ["Sn", "1g", 0.5, 0, 0.5], ["S", "2m", 0.2227, 0, 0.7051], ["S", "2n", 0.2461, 0.5, 0.2934]]}}, "values": {"formation_energy_eV_per_atom": -1.586, "energy_above_hull_meV_per_atom": 34, "cohesive_energy_eV_per_atom": 4.58, "band_gap_eV": 1.54, "gap_is_direct": false, "least_direct_gap_eV": 1.8, "density_g_per_cm3": 4.19, "volume_Å3_per_atom": 27.63, "magnetic_order": "none", "formation_energy_with_spin_orbit_eV_per_atom": -1.582, "band_gap_with_spin_orbit_eV": 1.53, "least_direct_gap_with_spin_orbit_eV": 1.79, "dimensions_of_bonding": 3, "is_polar": false, "nearest_neighbours_Å": {"Th–S": 2.75, "Sn–S": 2.92, "K–S": 3.14}, "neighbours": {"K1": "6 S (2 at 3.14 and 4 at 3.17 Å) [KS₆ octahedron, angles 80 to 100°]", "K2": "6 S (4 at 3.24 and 2 at 3.29 Å) [KS₆ octahedron, angles 81 to 99°]", "Th": "6 S (2 at 2.75 and 4 at 2.83 Å) [ThS₆ octahedron, angles 84 to 96°]", "Sn": "6 S at 2.92 Å [SnS₆ octahedron, angles 82 to 98°]", "S1": "2 Th at 2.83 Å, 1 Sn at 2.92 Å and 3 K (1 at 3.14 and 2 at 3.24 Å)", "S2": "1 Th at 2.75 Å, 2 Sn at 2.92 Å and 3 K (2 at 3.17 and 1 at 3.29 Å)"}, "lowest_mixture_of_other_formulas": [{"formula": "K2ThS3", "space_group": "C2/m", "share_of_atoms": 0.75, "formation_energy_eV_per_atom": -1.986, "structure_is_from": "Alexandria"}, {"formula": "SnS", "space_group": "Pnma", "share_of_atoms": 0.25, "formation_energy_eV_per_atom": -0.522, "structure_is_from": "the Materials Project"}], "energy_above_that_mixture_meV_per_atom": 34}, "notes_on_the_results": {"notes": ["Through its 6 S, Th shares edges with 2 Th and 4 Sn. Through its 6 S, Sn shares edges with 4 Th and 2 Sn. That count leaves out K.", "No moments survive from a start with parallel spins.", "The band gap is indirect, from the zone-boundary point k = (0.5, 0, 0) to Γ. The least direct gap lies at the zone-boundary point k = (0.5, 0, −0.5). Here k is in the reciprocal axes of the conventional cell."], "on_the_method": {"known_error": "On compounds with a large volume per atom in our tests, it missed measured formation enthalpies by 0.06 eV per atom and volumes by 1.7% on average. Its competing phases and elements may have used any of our builds. Put on one zero, their energies agreed within 0.13 meV per atom in nine of ten, but about one magnetic run in fifty ended in another state."}}, "run_times": {"relaxation_and_ground_state": ["The learned potential PET-MAD, first guess at the structure, which DFT may not use (8 atoms): 7 s on 4 vCPUs (AMD EPYC).", "Our DFT code, r²SCAN+rVV10 single point, 2 runs (8 atoms): 6 s (32 k-points) and 17 s (48 k-points, spin-polarised) on 4 vCPUs (Intel Xeon).", "Our DFT code, r²SCAN+rVV10 relaxation (8 atoms, 48 k-points, 6 steps): 20 s on 4 vCPUs (Intel Xeon).", "Our DFT code, r²SCAN+rVV10 relaxation (8 atoms, 168 k-points, 2 steps): 8 s on 16 vCPUs (Intel Xeon).", "Our DFT code, r²SCAN+rVV10 single point with band energies (8 atoms, 48 k-points, bands at 109 k-points): 8 s on 16 vCPUs (Intel Xeon).", "Our DFT code, r²SCAN+rVV10 single point with band energies (8 atoms, 48 k-points, bands at 43 k-points): 16 s on 4 vCPUs (Intel Xeon).", "Our DFT code, r²SCAN+rVV10+SOC single point with band energies (8 atoms, 32 k-points, bands at 12 k-points): 7 s on 16 vCPUs (Intel Xeon).", "Together these used 11 vCPU-minutes."]}}